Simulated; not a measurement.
{"formula": "La2Pd5Sn3", "space_group": "Ibam", "property": "orbital make-up of the electronic states", "method": {"name": "r²SCAN, with Löwdin's projections of the states", "program": "our DFT code", "known_error": "In our tests on 61 crystals, our DFT code and VASP agreed within 0.05 eV on a centre and 1 point on a share nine times in ten, but another choice of orbitals often changes a share by 10 to 60% of itself, and typically moves a centre by 0.1 eV, or by 0.3 for an early metal's d and 0.7 for a metal's p."}, "notes": ["Our DFT code projects the states on free atoms' orbitals, made orthogonal by Löwdin's method, and our own script averages over energy, so counts and shares are approximate.", "A shell's centre is the mean energy of the middle 80% of its filled states, over all its element's atoms, and its marks are the means around their 10% and 90% points. Its count includes its share of the bonds, so a formally empty shell has one too.", "Energies are from the Fermi level, and states are counted down to −12 eV, or −17 for La 5d, Sn 5s and Sn 5p. A shell may have gaps between its marks, so its centre is a mean and needn't be a level. Weight in a distant band can pull a mark far out, and the centre too.", "Densities of states are of both spins, and are converged to about 5%, except beside narrow peaks and in dips. Those at the Fermi level are averaged over about 0.1 eV, so beside a steep edge they take in its tail.", "The rest of the states lies in shells that aren't named, such as most elements' outer s, or in no orbital, as between the atoms. Most metals' empty p shells aren't projected on, so their neighbours' counts and shares take in part of that weight.", "The d shell of La is wide enough to take in part of the neighbours' states, so its weight in the filled states and at the Fermi level can be too high.", "The f shell of La is empty in the free atom, so its count is mixed in from other states, and its weight in the filled states and at the Fermi level depends much on the projection.", "These states are calculated without spin–orbit coupling, which would split Sn 5p."], "values": {"filled_shells": {"La 5d": {"electrons_per_atom": 1.9, "centre_eV": -2.41, "lower_mark_eV": -6.2, "upper_mark_eV": -0.3}, "La 4f": {"electrons_per_atom": 0.2, "centre_eV": -1.93, "lower_mark_eV": -4.3, "upper_mark_eV": -0.2}, "Pd 4d": {"electrons_per_atom": 9.3, "centre_eV": -3.17, "lower_mark_eV": -4.4, "upper_mark_eV": -1.8}, "Sn 5s": {"electrons_per_atom": 1.4, "centre_eV": -7.88, "lower_mark_eV": -9.2, "upper_mark_eV": -2.5}, "Sn 5p": {"electrons_per_atom": 2.7, "centre_eV": -3.03, "lower_mark_eV": -5.0, "upper_mark_eV": -0.5}}, "states_at_the_fermi_level_per_eV_per_atom": 0.68, "mean_states_per_eV_per_atom_in_ranges_from_the_fermi_level": {"−1.5 to 0 eV": 0.53, "−0.3 to 0 eV": 0.49, "0 to 0.3 eV": 0.69, "0 to 1.5 eV": 0.56}, "shares_at_the_fermi_level_percent": {"Sn 5p": 33, "La 5d": 30, "Pd 4d": 21, "La 4f": 3, "Sn 5s": 2, "the rest": 11}, "states_at_the_fermi_level_per_eV_per_atom_of_its_element": {"La 5d": 1.03, "La 4f": 0.1, "Pd 4d": 0.28, "Sn 5s": 0.052, "Sn 5p": 0.74}}, "structure": {"cell": {"a": 11.008, "b": 12.595, "c": 6.333}, "sites": [["La", "8j", 0.2303, 0.1283, 0], ["Pd", "4a", 0, 0, 0.25], ["Pd", "8g", 0, 0.284, 0.25], ["Pd", "8j", 0.1667, 0.397, 0], ["Sn", "4b", 0.5, 0, 0.25], ["Sn", "8j", 0.1022, 0.8566, 0]], "relaxed_in": "r²SCAN", "starting_structure": "a calculated one from the Alexandria database"}, "ground_state": {"method": "r²SCAN", "program": "our DFT code", "energy_above_hull_meV_per_atom": 53, "magnetic_order": "none"}, "notes_on_the_results": {"notes": ["Within 1.5 eV of the Fermi level the density of states, per eV and atom and averaged over about 0.1 eV, is highest (0.71) at +0.10 eV. Within 1.5 eV of the Fermi level it is lowest (0.38) at −0.30 eV."]}, "run_times": {"this_property": ["Our DFT code, r²SCAN single point with density of states (20 atoms, 7×7×7 k-mesh, 12×12×12 k-mesh for the density of states): 6.8 min on 16 vCPUs (Intel Xeon)."]}}